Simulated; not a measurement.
{"material": "amorphous B₆₈H₂₁C₁₁ at 1.583 g/cm³", "family": "covalent amorphous films", "design": {"base": "B", "second": "C", "second_percent": 11, "third": "H", "third_percent": 21, "fourth": null, "fourth_percent": 0, "packing": 69}, "nominal_atomic_percent": {"B": 68.0, "C": 11.0, "H": 21.0}, "method": "Learned potentials (NEPs) cooled 6 melts of about 118 atoms (starting temperature 2300 to 2800 K) at 5.1 to 6.2 K/ps, at the design's density. Of several coolings of each, the amorphous one of lowest energy was annealed by the learned potential PET-MAD. The amorphous ones were 6 from NEP89. r²SCAN+rVV10 then relaxed each glass's atoms at 0 K. Springs hindered gas molecules from forming while it was hot, and where there is Si they also hinder any O from bonding to C or H. The density is an input. So fast a quench leaves far more dangling bonds than a real film has, and the composition may really crystallise or unmix. VASP then calculated the cells in r²SCAN+rVV10 at one k-point, without spin. A cell counts as relaxed if no force is over 0.15 eV/Å. A learned potential proposes how the ions follow a strain or a field, and directions in which it slides are pinned. That can leave one cell's modulus a fifth too high. The moduli are Voigt's averages, an upper bound. Neighbours are counted within 0.4 Å of the sum of their covalent radii but not across four-membered rings, and their means are over the atoms other than hydrogen. The mean bond length averages each kind of bond's median, and leaves out bonds to hydrogen. The formation energy is from the elements' crystals and molecules, whose runs had their own cutoff and k-meshes, with no correction. The electrons' responses are plain r²SCAN's. The spectrum is of independent electrons on a finer mesh, with the empty bands raised by HSE06's shift. The index is at 633 nm, from ε∞ in a finite field, with that spectrum's dispersion. A defect's absorption can pull a cell's index below √ε∞.", "check_against_measurements": {"summary": "Against measurements on deposited films, at their measured densities, this method's mean error, and its root-mean-square error in a change, were: Young's modulus 15% high and 31% (9 cases, and 4 with no value); index 31% high and 76% (10 cases, and 7 with no value); dielectric constant κ 4% low and 23% (13 cases, and 1 with no value). Over amorphous materials of all sorts, they were 1% high and 2% for 50 bond lengths, and 1% high and 13% for 53 coordination numbers. The index did no better than predicting no change. No formation energy or thermal conductivity was compared.", "properties": {"Young's modulus": {"bar": "missed, with an error in a change of 31%, against a bar of 22% and 143% for predicting no change", "least_change_taken_as_resolved": "37%"}, "dielectric constant κ": {"bar": "missed, with an error in a change of 23%, against a bar of 15% and 40% for predicting no change", "least_change_taken_as_resolved": "27%"}, "mean bond length": {"bar": "missed, with an error in a change of 2.7% among films, against a bar of 2% and 22% for predicting no change", "least_change_taken_as_resolved": "4%"}, "mean coordination number": {"bar": "missed, with an error in a change of 13% (15% among films), against a bar of 10% and 69% for predicting no change", "least_change_taken_as_resolved": "17%"}}, "failed": {"refractive index": "an error in a change of 76%, against a bar of 3.5% and 18% for predicting no change"}}, "caution": "Some of these results are doubtful; see the notes after them.", "density_g_per_cm3": {"mean": 1.583, "standard_error": 0.0, "cells": 4}, "mean_coordination": {"mean": 5.41, "standard_error": 0.056, "cells": 4}, "mean_bond_length_angstrom": {"mean": 1.759, "standard_error": 0.004, "cells": 4}, "formation_energy_ev_per_atom": {"mean": 0.158, "standard_error": 0.018, "cells": 4}, "pressure_gpa": {"mean": -3.158, "standard_error": 0.612, "cells": 4}, "neighbours": {"B": {"B": {"number": 4.891, "median_distance_angstrom": 1.792}, "C": {"number": 0.517, "median_distance_angstrom": 1.611}, "H": {"number": 0.209, "median_distance_angstrom": 1.192}}, "C": {"B": {"number": 3.192, "median_distance_angstrom": 1.611}, "C": {"number": 0.192, "median_distance_angstrom": 1.454}, "H": {"number": 0.75, "median_distance_angstrom": 1.095}}, "H": {"B": {"number": 0.677, "median_distance_angstrom": 1.192}, "C": {"number": 0.394, "median_distance_angstrom": 1.095}}}, "notes_on_the_results": {"known_limit": "A later test found that the cells of amorphous B₆₈H₂₁C₁₁ at 1.583 g/cm³ (a packing of 69) have partly unmixed. On average, H is 44% of the atoms in a cell's richer half and 5% in the other, where a random mix would give about 27% and 15%. The means over the cells may therefore depend on their size, and needn't be a uniform film's. ", "remarks": ["At this density 2 of the 6 melts ended with a large hole, or with no network that runs through the cell in all three directions, and are left out.", "Cell 1 gave no elastic constants. The learned potential, which proposes the ions' moves, kept sliding into other minima.", "Cell 1 gave no response to a field. Its ε∞ was very uneven or far too large, as a level in the gap can make it, and is left out.", "Cell 3 gave no elastic constants. The learned potential, which proposes the ions' moves, kept sliding into other minima.", "Cell 3 gave no response to a field. Its ε∞ was very uneven or far too large, as a level in the gap can make it, and is left out.", "The cells together hold free molecules, which a real film might lose: 2 CH4.", "HSE06's highest filled and lowest empty levels at Γ, which may be a defect's, lie 1.18, 1.12 eV apart in the cells. It puts the six levels on each side of the gap 0.57 eV further apart, on average, than r²SCAN does."]}, "run_times": ["melt and quenches on learned NEPs in LAMMPS, and an anneal on PET-MAD-S 1.6, 6 runs (115 to 119 atoms): 3,076 to 7,903 s each on 4 vCPUs (AMD EPYC, Intel Xeon).", "r²SCAN+rVV10 relaxation in VASP, 4 runs (115 to 119 atoms): 449 to 1,268 s each on 16 vCPUs (AMD EPYC, Intel Xeon).", "r²SCAN response to a field in VASP, 2 runs (115 to 119 atoms): 1,119 to 1,744 s each on 16 vCPUs (AMD EPYC).", "r²SCAN+rVV10 force constants in VASP, with no result: 391 s on 16 vCPUs (AMD EPYC).", "r²SCAN+rVV10 elastic constants in VASP, with no result, 2 runs: 353 to 435 s each on 16 vCPUs (AMD EPYC).", "HSE06 levels in VASP, 2 runs (115 to 119 atoms): 63 to 74 s each on 16 vCPUs (AMD EPYC, Intel Xeon).", "r²SCAN optical spectrum in VASP, 2 runs (115 to 119 atoms): 279 to 459 s each on 16 vCPUs (AMD EPYC).", "r²SCAN+rVV10 force constants in VASP (115 atoms): 665 s on 16 vCPUs (AMD EPYC).", "r²SCAN+rVV10 elastic constants in VASP, 2 runs (119 atoms): 570 to 933 s each on 16 vCPUs (Intel Xeon)."]}